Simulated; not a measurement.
{"formula": "Y2NiRuAl4", "space_group": "Amm2", "property": "relaxed structure and formation energy", "method": {"name": "r²SCAN", "program": "dft", "known_error": "On alloys and other crystals with few anions or none in our tests, it missed measured formation enthalpies by 0.05 eV per atom and volumes by 1.5% on average. Its competing phases and elements may have used any of our builds. Put on one zero, their energies agreed within 0.13 meV per atom in nine of ten, but about one magnetic run in fifty ended in another state."}, "notes": ["A learned potential took the relaxation's first steps, and DFT finished it. No distortion of lower symmetry was looked for, except any that an order of spins or orbitals brings, so the crystal may be unstable against one.", "The hull is built from a list of measured and predicted phases of these elements, in the same method. Most of those were relaxed by a learned potential and then loosely by DFT, which in a few left the potential's cell as it was.", "In our tests the cohesive energies of 22 transition metals missed by 0.4 eV per atom on average, and a compound carries its elements' errors in proportion.", "The states at the Fermi level are averaged over about 0.1 eV.", "A label such as Y1 counts that element's sites, in the structure's order.", "Our list of phases has no other structure of this formula, so none was compared."], "values": {"formation_energy_eV_per_atom": -0.656, "energy_above_hull_meV_per_atom": 38, "cohesive_energy_eV_per_atom": 4.85, "band_gap_eV": 0.0, "states_at_fermi_level_per_eV_per_atom": 0.51, "unenhanced_sommerfeld_coefficient_mJ_per_K2_per_mol_of_atoms": 1.2, "density_g_per_cm3": 5.05, "volume_Å3_per_atom": 18.31, "magnetic_order": "none", "dimensions_of_bonding": 3, "is_polar": true, "nearest_neighbours_Å": {"Ni–Al": 2.45, "Ru–Al": 2.55, "Y–Ru": 2.8, "Y–Ni": 2.81}, "neighbours": {"Y1": "3 Ni (1 at 2.81 and 2 at 3.05 Å) and 10 Al (4 at 3.11, 2 at 3.14 and 4 at 3.30 Å)", "Y2": "3 Ru (1 at 2.80 and 2 at 3.06 Å) and 10 Al (2 at 3.15, 4 at 3.17 and 4 at 3.37 Å)", "Ni": "6 Al (2 at 2.45 and 4 at 2.50 Å) and 3 Y (1 at 2.81 and 2 at 3.05 Å)", "Ru": "6 Al (4 at 2.55 and 2 at 2.57 Å) and 3 Y (1 at 2.80 and 2 at 3.06 Å)", "Al1": "2 Ni at 2.50 Å, 1 Ru at 2.57 Å, 3 Al (1 at 2.64 and 2 at 2.85 Å) and 5 Y (1 at 3.14, 2 at 3.17 and 2 at 3.30 Å)", "Al2": "1 Ni at 2.45 Å, 2 Ru at 2.55 Å, 3 Al (2 at 2.85 and 1 at 2.86 Å) and 5 Y (2 at 3.11, 1 at 3.15 and 2 at 3.37 Å) [1 more Al at 3.34 Å]"}, "shortest_distances_of_other_pairs_Å": {"Y–Y": 3.75}, "lowest_mixture_of_other_formulas": [{"formula": "Y2RuAl3", "space_group": "P6_3/mmc", "share_of_atoms": 0.5, "formation_energy_eV_per_atom": -0.673, "structure_is_by_analogy": true}, {"formula": "YNiAl2", "space_group": "Cmcm", "share_of_atoms": 0.333, "formation_energy_eV_per_atom": -0.681, "structure_is_from": "the Materials Project"}, {"formula": "NiRuAl2", "space_group": "P4/mmm", "share_of_atoms": 0.167, "formation_energy_eV_per_atom": -0.778, "structure_is_from": "OQMD"}], "energy_above_that_mixture_meV_per_atom": 38}, "structure": {"cell": {"a": 7.072, "b": 4.081, "c": 10.15}, "sites": [["Y", "2a", 0, 0, 0], ["Y", "2b", 0.5, 0, 0.1229], ["Ni", "2a", 0, 0, 0.2765], ["Ru", "2b", 0.5, 0, 0.8473], ["Al", "4c", 0.1868, 0, 0.7196], ["Al", "4c", 0.298, 0, 0.3994]], "relaxed_in": "r²SCAN", "before_relaxation": {"source": "a calculated one from the Open Quantum Materials Database", "space_group": "Amm2", "cell": {"a": 7.092, "b": 4.111, "c": 10.124}, "sites": [["Y", "2a", 0, 0, 0], ["Y", "2b", 0.5, 0, 0.1266], ["Ni", "2a", 0, 0, 0.278], ["Ru", "2b", 0.5, 0, 0.849], ["Al", "4c", 0.1878, 0, 0.7173], ["Al", "4c", 0.2983, 0, 0.4057]]}}, "notes_on_the_results": {"notes": ["The formation energy is relative to hcp Y (ferromagnetic in r²SCAN, unlike the real metal; the moments lower that metal by about 40 meV per Y atom), ferromagnetic fcc Ni, hcp Ru and fcc Al.", "No lower state came from starting with parallel spins."]}, "run_times": {"relaxation_and_ground_state": ["The learned potential PET-OMat, first guess at the structure, which DFT may not use (8 atoms): 15 s on 4 vCPUs (Intel Xeon).", "r²SCAN single point, 5 runs (8 atoms): from 11 s (240 k-points, light settings) to 22 s (600 k-points) on 4 vCPUs (AMD EPYC), summing to 86 s.", "r²SCAN relaxation, 2 runs (8 atoms): 12 s (300 k-points, 6 steps) and 13 s (600 k-points, 4 steps) on 16 vCPUs (AMD EPYC).", "r²SCAN single point with band energies (8 atoms, 288 k-points, bands at 286 k-points): 11 s on 16 vCPUs (AMD EPYC).", "Together these used 16 vCPU-minutes."]}}